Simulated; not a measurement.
{"material": "amorphous Ga₀.₉Al₀.₁O₀.₉₁N₀.₃₉ on Si", "family": "amorphous insulators on silicon, germanium and other cubic channels", "design": {"channel": "Si", "host": "Ga", "guest": "Al", "share": 0.1, "nitrogen": 0.3}, "what": "one cell of amorphous Ga₀.₉Al₀.₁O₀.₉₁N₀.₃₉", "formula": "Al6Ga50N22O51", "method": "Quenched from the melt with the learned potential PET-MAD, which also gave the vibrations, and relaxed with its cell in r²SCAN (our DFT code). The gap with vibrations is from one snapshot, so its difference from the gap at rest is noisy. A gap is at Γ. It passes over one filled level for every 20 anions, and up to as many empty ones that are spread over fewer than ten atoms. The optical permittivity is from r²SCAN in VASP.", "check_against_measurements": {"summary": "This method failed its check, against internal photoemission from one group on 12 channels and photoemission from seven groups on silicon. Between channels, a change in the insulator's conduction edge over the channel's valence edge was 0.68 eV off (root mean square), where 0.5 was allowed and predicting no change gives 0.70. A change of insulator was 0.69 eV off for electrons, against 0.64, and 0.87 for holes, against 0.92. Without silica, both were about twice as far off as predicting no change. Against internal photoemission, the conduction edges of insulators other than silica lay 0.5 eV too low on silicon, on average, and 0.5 eV too high on germanium. Barriers for holes were 0.7 eV too high on average, and Al₂O₃'s and HfO₂'s on silicon 0.9 to 2.3 eV too high. Nine of the alloy channels weren't compared, SiGe among them. The channel's gap, which the barrier for electrons subtracts, is unchecked, as are the density, the permittivity and the bonds.", "properties": {}}, "caveats": ["By our own rule, a cell is partly crystallised if its cations' strongest Bragg peak is over half a perfect crystal's. Glassy ones have 0.15 to 0.4 of it, and some lie between.", "The hybrid's gaps of these glasses can miss those of real films by about 2 eV either way. Silica's is 9.9 eV against a measured 8.9 (Afanas'ev and Stesmans, 2000)."], "quench_ps": 14.4, "partly_crystallised": false, "density_g_cm3": 4.778, "optical_permittivity_zz": 3.887, "gap_ev": {"r2scan": 1.861, "hse06": 2.806, "dielectric_dependent_pbe0": 3.596, "dielectric_dependent_pbe0_with_vibrations": 3.375}, "cations": {"Al": {"anions_around": 4.333, "median_bond_angstrom": 1.843}, "Ga": {"anions_around": 4.14, "median_bond_angstrom": 1.899}}, "largest_force_left_ev_angstrom": 0.023, "structure_from_learned_potential": {"lattice_angstrom": [[11.953, 0.0, 0.0], [0.0, 11.953, 0.0], [0.0, 0.0, 11.953]], "sites_fractional": [["N", 0.3103, 0.7681, 0.4298], ["Ga", 0.4387, 0.2765, 0.5325], ["Ga", 0.5461, 0.0949, 0.8199], ["O", 0.6915, 0.4054, 0.9913], ["O", 0.7804, 0.5761, 0.6325], ["Al", 0.2667, 0.7264, 0.581], ["Ga", 0.1987, 0.242, 0.0178], ["Al", 0.4787, 0.9268, 0.006], ["N", 0.7466, 0.4654, 0.1957], ["O", 0.0799, 0.1753, 0.6022], ["O", 0.1682, 0.7216, 0.7017], ["Ga", 0.1144, 0.9573, 0.9531], ["O", 0.6619, 0.1124, 0.4699], ["O", 0.6485, 0.0625, 0.7127], ["O", 0.7766, 0.9135, 0.5752], ["N", 0.5332, 0.665, 0.5177], ["N", 0.1013, 0.9209, 0.2981], ["Ga", 0.7876, 0.4869, 0.338], ["Ga", 0.4724, 0.9278, 0.2281], ["N", 0.9909, 0.9569, 0.69], ["Al", 0.3826, 0.4011, 0.2312], ["N", 0.4527, 0.1628, 0.4154], ["N", 0.2234, 0.6871, 0.1882], ["O", 0.2745, 0.3863, 0.0282], ["O", 0.5015, 0.3947, 0.3247], ["Ga", 0.7104, 0.8263, 0.3318], ["Ga", 0.605, 0.1407, 0.0698], ["O", 0.566, 0.6166, 0.0163], ["O", 0.1828, 0.8616, 0.0597], ["Ga", 0.729, 0.9284, 0.9575], ["O", 0.7512, 0.7854, 0.9961], ["O", 0.3433, 0.9651, 0.9641], ["O", 0.9031, 0.437, 0.8356], ["Ga", 0.0994, 0.0894, 0.2332], ["O", 0.4929, 0.927, 0.5479], ["N", 0.1796, 0.1068, 0.0901], ["Ga", 0.8038, 0.4399, 0.711], ["N", 0.8356, 0.9213, 0.3733], ["O", 0.9226, 0.1904, 0.7906], ["Ga", 0.3808, 0.5001, 0.664], ["Ga", 0.9398, 0.2243, 0.6397], ["O", 0.8885, 0.3628, 0.5984], ["Ga", 0.2406, 0.453, 0.4682], ["Ga", 0.8772, 0.8182, 0.4974], ["O", 0.9011, 0.7001, 0.7906], ["O", 0.7019, 0.73, 0.2064], ["N", 0.1103, 0.5733, 0.8729], ["Ga", 0.1467, 0.2406, 0.4783], ["Ga", 0.4727, 0.7953, 0.4469], ["Ga", 0.5378, 0.0297, 0.4425], ["O", 0.4711, 0.4123, 0.1077], ["Al", 0.9767, 0.4611, 0.5231], ["Ga", 0.4244, 0.3209, 0.9793], ["Ga", 0.0117, 0.7998, 0.7136], ["O", 0.9134, 0.5123, 0.4051], ["Ga", 0.3078, 0.0737, 0.8584], ["O", 0.9934, 0.7585, 0.5631], ["O", 0.7059, 0.5554, 0.8227], ["Ga", 0.9548, 0.3018, 0.8897], ["O", 0.4637, 0.5988, 0.7516], ["O", 0.1038, 0.3158, 0.9173], ["N", 0.4583, 0.81, 0.1092], ["N", 0.1676, 0.1631, 0.3513], ["Ga", 0.1881, 0.712, 0.8652], ["O", 0.3749, 0.7916, 0.6671], ["Ga", 0.3218, 0.0449, 0.1171], ["O", 0.3232, 0.2106, 0.924], ["Ga", 0.8374, 0.4212, 0.0775], ["Al", 0.6223, 0.3461, 0.8677], ["N", 0.6524, 0.7727, 0.7235], ["Ga", 0.2301, 0.9161, 0.3944], ["Ga", 0.8884, 0.1159, 0.0735], ["O", 0.4639, 0.4344, 0.5482], ["O", 0.9742, 0.0347, 0.9605], ["Ga", 0.5231, 0.2348, 0.2928], ["O", 0.0967, 0.39, 0.4687], ["N", 0.2639, 0.5683, 0.5741], ["O", 0.4748, 0.6286, 0.2823], ["O", 0.1676, 0.0391, 0.8197], ["N", 0.6345, 0.2346, 0.1893], ["O", 0.4892, 0.4253, 0.8796], ["N", 0.945, 0.0842, 0.2094], ["O", 0.5262, 0.2315, 0.6463], ["O", 0.9505, 0.7986, 0.1733], ["O", 0.3292, 0.6778, 0.9379], ["Ga", 0.3124, 0.6552, 0.3095], ["Ga", 0.6893, 0.628, 0.5213], ["N", 0.5655, 0.8914, 0.349], ["Ga", 0.1948, 0.4461, 0.9069], ["Ga", 0.1159, 0.8024, 0.1932], ["Ga", 0.6719, 0.1895, 0.6232], ["O", 0.2863, 0.3083, 0.5195], ["O", 0.0173, 0.5288, 0.6425], ["O", 0.8231, 0.1489, 0.5814], ["Ga", 0.9534, 0.5841, 0.8848], ["Ga", 0.5542, 0.6925, 0.1583], ["O", 0.7442, 0.06, 0.0404], ["O", 0.7041, 0.3248, 0.7446], ["O", 0.8945, 0.2794, 0.0319], ["O", 0.8012, 0.9488, 0.8259], ["O", 0.2688, 0.4549, 0.7678], ["Ga", 0.5166, 0.7225, 0.6723], ["O", 0.7703, 0.7208, 0.4324], ["Ga", 0.7936, 0.0344, 0.4792], ["Ga", 0.6215, 0.3841, 0.1496], ["Ga", 0.7077, 0.5692, 0.9717], ["Ga", 0.4585, 0.5805, 0.9047], ["O", 0.0834, 0.8234, 0.8709], ["N", 0.8634, 0.5789, 0.0229], ["Ga", 0.9301, 0.031, 0.8099], ["N", 0.3324, 0.9877, 0.2773], ["Ga", 0.1217, 0.0206, 0.6451], ["O", 0.2986, 0.4902, 0.3258], ["Ga", 0.8359, 0.7208, 0.1059], ["Ga", 0.151, 0.5528, 0.697], ["Ga", 0.7036, 0.917, 0.708], ["Al", 0.7606, 0.671, 0.749], ["N", 0.5589, 0.2135, 0.9279], ["N", 0.4897, 0.0392, 0.1131], ["O", 0.4112, 0.045, 0.7502], ["O", 0.6705, 0.4995, 0.435], ["O", 0.3664, 0.2531, 0.2242], ["Ga", 0.3675, 0.9481, 0.634], ["N", 0.2356, 0.9665, 0.5536], ["Ga", 0.3175, 0.1419, 0.3321], ["O", 0.5797, 0.9538, 0.9052], ["Ga", 0.9438, 0.9381, 0.2642], ["Ga", 0.3087, 0.7568, 0.0782], ["Ga", 0.5157, 0.5218, 0.4199]]}, "structure_after_r2scan": {"lattice_angstrom": [[12.339, 0.121, -0.041], [0.121, 11.601, -0.374], [-0.041, -0.374, 11.601]], "sites_fractional": [["N", 0.3124, 0.7638, 0.4308], ["Ga", 0.4316, 0.2689, 0.5546], ["Ga", 0.5388, 0.1048, 0.7877], ["O", 0.703, 0.3936, 0.982], ["O", 0.8013, 0.5885, 0.6329], ["Al", 0.259, 0.7478, 0.592], ["Ga", 0.1958, 0.2626, 0.033], ["Al", 0.4746, 0.9235, 0.9888], ["N", 0.7311, 0.4826, 0.2084], ["O", 0.0795, 0.1732, 0.601], ["O", 0.1532, 0.7477, 0.7216], ["Ga", 0.1043, 0.0165, 0.9605], ["O", 0.6621, 0.1046, 0.4654], ["O", 0.6542, 0.058, 0.6999], ["O", 0.7818, 0.9008, 0.559], ["N", 0.5283, 0.6593, 0.5197], ["N", 0.1052, 0.9153, 0.2794], ["Ga", 0.781, 0.5171, 0.3563], ["Ga", 0.4697, 0.9227, 0.2182], ["N", 0.9895, 0.9503, 0.6791], ["Al", 0.3567, 0.3955, 0.2074], ["N", 0.4508, 0.1597, 0.423], ["N", 0.2245, 0.6709, 0.185], ["O", 0.2528, 0.4031, 0.0893], ["O", 0.5017, 0.4026, 0.3196], ["Ga", 0.7052, 0.8237, 0.3196], ["Ga", 0.6084, 0.134, 0.0705], ["O", 0.5801, 0.602, 0.016], ["O", 0.2033, 0.8182, 0.0253], ["Ga", 0.7203, 0.9225, 0.9437], ["O", 0.7554, 0.7695, 0.9553], ["O", 0.3429, 0.9747, 0.9548], ["O", 0.9124, 0.4285, 0.8294], ["Ga", 0.1, 0.0854, 0.2339], ["O", 0.4893, 0.9234, 0.5485], ["N", 0.1795, 0.1091, 0.0838], ["Ga", 0.8095, 0.4445, 0.7057], ["N", 0.8362, 0.9066, 0.3534], ["O", 0.9193, 0.1934, 0.7816], ["Ga", 0.3732, 0.5085, 0.6836], ["Ga", 0.9409, 0.227, 0.6323], ["O", 0.8987, 0.3691, 0.589], ["Ga", 0.2407, 0.4605, 0.4796], ["Ga", 0.8735, 0.796, 0.4709], ["O", 0.9137, 0.7045, 0.796], ["O", 0.7008, 0.7465, 0.1767], ["N", 0.1102, 0.5981, 0.8945], ["Ga", 0.1478, 0.2472, 0.4868], ["Ga", 0.4723, 0.7741, 0.4246], ["Ga", 0.5381, 0.0231, 0.4459], ["O", 0.4679, 0.4027, 0.1025], ["Al", 0.9812, 0.4761, 0.5257], ["Ga", 0.4527, 0.3038, 0.9702], ["Ga", 0.0016, 0.7875, 0.6859], ["O", 0.9171, 0.5166, 0.4014], ["Ga", 0.3042, 0.0877, 0.8575], ["O", 0.9916, 0.7395, 0.5317], ["O", 0.7155, 0.5522, 0.8129], ["Ga", 0.9649, 0.2953, 0.9003], ["O", 0.467, 0.6072, 0.7658], ["O", 0.1047, 0.3371, 0.937], ["N", 0.4554, 0.8031, 0.0872], ["N", 0.1729, 0.1584, 0.3564], ["Ga", 0.1297, 0.7609, 0.8941], ["O", 0.3721, 0.7999, 0.684], ["Ga", 0.3266, 0.0531, 0.1128], ["O", 0.325, 0.2272, 0.9407], ["Ga", 0.8259, 0.4238, 0.094], ["Al", 0.6362, 0.3319, 0.8582], ["N", 0.6585, 0.7611, 0.6974], ["Ga", 0.2308, 0.905, 0.3828], ["Ga", 0.8795, 0.128, 0.0835], ["O", 0.4611, 0.427, 0.5708], ["O", 0.9683, 0.0923, 0.9542], ["Ga", 0.5131, 0.2321, 0.2963], ["O", 0.1018, 0.3995, 0.4697], ["N", 0.2633, 0.5818, 0.5935], ["O", 0.4727, 0.6545, 0.2762], ["O", 0.166, 0.0622, 0.815], ["N", 0.6289, 0.2351, 0.1984], ["O", 0.5037, 0.4063, 0.863], ["N", 0.9489, 0.0835, 0.2125], ["O", 0.5296, 0.2201, 0.6609], ["O", 0.9564, 0.7927, 0.1482], ["O", 0.3414, 0.593, 0.9773], ["Ga", 0.3094, 0.6453, 0.3101], ["Ga", 0.6847, 0.6451, 0.5478], ["N", 0.5623, 0.8845, 0.3417], ["Ga", 0.2176, 0.492, 0.9512], ["Ga", 0.121, 0.7877, 0.1688], ["Ga", 0.6815, 0.1894, 0.6175], ["O", 0.2844, 0.3103, 0.536], ["O", 0.0299, 0.5407, 0.6538], ["O", 0.8289, 0.1484, 0.5656], ["Ga", 0.9591, 0.5738, 0.8866], ["Ga", 0.5552, 0.6947, 0.1491], ["O", 0.7446, 0.0503, 0.0471], ["O", 0.7126, 0.3193, 0.7268], ["O", 0.896, 0.2879, 0.0478], ["O", 0.801, 0.9472, 0.8175], ["O", 0.2689, 0.4623, 0.7901], ["Ga", 0.5089, 0.7264, 0.6775], ["O", 0.7547, 0.7004, 0.4144], ["Ga", 0.7959, 0.0264, 0.4663], ["Ga", 0.6082, 0.3939, 0.1855], ["Ga", 0.7157, 0.5544, 0.967], ["Ga", 0.4727, 0.5576, 0.9127], ["O", 0.0375, 0.8836, 0.912], ["N", 0.863, 0.5701, 0.024], ["Ga", 0.9266, 0.0279, 0.8058], ["N", 0.3307, 0.9811, 0.2678], ["Ga", 0.1179, 0.0186, 0.6496], ["O", 0.3007, 0.4837, 0.333], ["Ga", 0.8344, 0.7232, 0.0852], ["Ga", 0.1565, 0.5647, 0.7226], ["Ga", 0.7074, 0.911, 0.6928], ["Al", 0.7717, 0.6816, 0.7679], ["N", 0.571, 0.2008, 0.9213], ["N", 0.4907, 0.038, 0.1091], ["O", 0.3998, 0.0612, 0.7406], ["O", 0.6754, 0.4898, 0.4644], ["O", 0.3646, 0.2419, 0.2244], ["Ga", 0.3638, 0.9484, 0.6269], ["N", 0.2259, 0.9387, 0.5583], ["Ga", 0.3179, 0.1365, 0.3394], ["O", 0.5768, 0.9402, 0.889], ["Ga", 0.9483, 0.9297, 0.2505], ["Ga", 0.3196, 0.7254, 0.0766], ["Ga", 0.5257, 0.503, 0.4502]]}, "run_times": ["r²SCAN and HSE06 on the channel's crystal in our DFT code (8 atoms): 26 s on 16 vCPUs (Intel Xeon).", "melt, quench and vibrations of the glass with PET-MAD, 6 runs (129 atoms): 1,239 to 4,733 s each on 4 vCPUs (AMD EPYC, Intel Xeon).", "r²SCAN relaxation of the glass in our DFT code, 6 runs (129 atoms): 116 to 1,002 s each on 16 vCPUs (AMD EPYC, Intel Xeon).", "levels of the glass in our DFT code, once with HSE06 and twice with dielectric-dependent PBE0, 6 runs (129 atoms): 725 to 1,958 s each on 16 vCPUs (AMD EPYC, Intel Xeon).", "melt and quench of the insulator on the channel with PET-MAD, 10 runs (247 atoms): 1,056 to 2,145 s each on 16 vCPUs (AMD EPYC).", "r²SCAN relaxation of the stack in our DFT code, 10 runs (247 atoms): 146 to 595 s each on 16 vCPUs (AMD EPYC, Intel Xeon)."]}